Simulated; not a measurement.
{"formula": "La7Pt2In2", "space_group": "Imm2", "property": "magnetic ground state among collinear orders", "method": {"name": "r²SCAN", "program": "dft", "known_error": "On metals with no moment on V to Ni or in an f shell in our tests, it told rightly whether a magnet has a net moment or is an antiferromagnet in 4 of 7, gave moments to 7 of 18 that have no magnetic order, and made weak magnets' moments several times too large. Its competing phases and elements may have used any of our builds. Put on one zero, their energies agreed within 0.13 meV per atom in nine of ten, but about one magnetic run in fifty ended in another state."}, "notes": ["The moments are spins alone, and a site's is that within a sphere whose radius is about 0.4 of its atom's shortest bond.", "A label such as La2 counts that element's sites, in the structure's order.", "The values leave out spin–orbit coupling."], "caution": "Some of these results are doubtful; see the notes after them.", "structure": {"cell": {"a": 3.934, "b": 16.63, "c": 10.888}, "sites": [["La", "2a", 0, 0, 0], ["La", "4d", 0, 0.1226, 0.4276], ["La", "4d", 0, 0.3132, 0.6253], ["La", "4d", 0, 0.3537, 0.2828], ["Pt", "4d", 0, 0.2389, 0.9337], ["In", "2a", 0, 0, 0.6762], ["In", "2b", 0, 0.5, 0.7493]], "relaxed_in": "r²SCAN", "starting_structure": "a calculated one from the Alexandria database"}, "values": {"magnetic_order": "antiferromagnetic", "kind_of_order_is_decided_in_this_method": true, "net_moment_μB_per_formula_unit": 0.0, "site_moments_μB": {"La2": [0.04, -0.04], "La3": [0.08, -0.08], "La4": [0.06, -0.06]}, "list_of_orders": [{"order": "the ground state's order", "energy_meV_per_magnetic_atom": -10.7}, {"order": "parallel spins", "energy_meV_per_magnetic_atom": 0}, {"order": "no moments", "energy_meV_per_magnetic_atom": 0.7}]}, "ground_state": {"method": "r²SCAN", "program": "dft", "energy_above_hull_meV_per_atom": 80}, "notes_on_the_results": {"notes": ["By their coarse meshes of k-points, the list's energies can be several meV off.", "Spins are parallel out to 3.79 Å, and opposed in all of the La3–La4 pairs at 3.81 Å and in none of the La3–La3 pairs at 3.93 Å. The spins form alternating (110) layers, 1.3 to 2.6 Å apart. DFT often gives a metal weak moments that the real one lacks, so this one's may not be real.", "This is the lowest state found from 11 collinear starts. The list's distances and energies, per magnetic atom, are from rougher runs with fewer k-points, on the structure relaxed from parallel spins. With the full k-points, and relaxed only where that promised a gain, this state lies 10.1 meV per magnetic atom below parallel spins. Relaxing this order promised next to no gain, so its structure is the one to which the parallel start relaxed. The atoms that count as magnetic here are 4/7 of the La."]}}